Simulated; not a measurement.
{"formula": "AgFe(SeO4)2", "space_group": "C2/m", "property": "relaxed structure and formation energy", "method": {"name": "r²SCAN+U (U = 2.5 eV on Fe)", "program": "dft", "known_error": "On oxides and halides with a U in our tests, it missed measured formation enthalpies by 0.03 eV per atom and volumes by 1% on average. Its competing phases and elements may have used any of our builds. Put on one zero, their energies agreed within 0.13 meV per atom in nine of ten, but about one magnetic run in fifty ended in another state."}, "notes": ["A learned potential took the relaxation's first steps, and DFT finished it. No distortion of lower symmetry was looked for, except any that an order of spins or orbitals brings, so the crystal may be unstable against one.", "The hull is built from a list of measured and predicted phases of these elements, in the same method. Most of those were relaxed by a learned potential and then loosely by DFT, which in a few left the potential's cell as it was.", "The energies of the metals with a U, and of O₂, F₂ and Cl₂, each have a shift that is fitted to measured formation enthalpies.", "A label such as O1 counts that element's sites, in the structure's order.", "Through its 6 O, Ag shares edges with 2 Fe, and corners with 6 Se. Through its 6 O, Fe shares edges with 2 Ag, and corners with 6 Se. Through its 4 O, Se shares corners with 3 Ag and 3 Fe.", "The formation energy is relative to fcc Ag, Fe's fitted energy, trigonal Se and O₂'s fitted energy.", "Our list of phases has no other structure of this formula, so none was compared.", "Its gap is called direct or indirect in the zone of the magnetic cell, which is twice as large as the crystal's primitive cell and folds its bands.", "In our tests on oxides, the gap in r²SCAN with a U missed measured ones by 0.5 eV on average, and was about as often too wide as too narrow.", "r²SCAN+U can choose the wrong magnetic order, or give one to a crystal that really has none."], "structure": {"cell": {"a": 8.275, "b": 5.476, "c": 7.268, "beta": 88.72}, "sites": [["Ag", "2a", 0, 0, 0], ["Fe", "2c", 0, 0, 0.5], ["Se", "4i", 0.3614, 0, 0.2785], ["O", "4i", 0.2358, 0, 0.4581], ["O", "4i", 0.28, 0, 0.0791], ["O", "8j", 0.0206, 0.2546, 0.7022]], "relaxed_in": "r²SCAN+U (U = 2.5 eV on Fe)", "before_relaxation": {"source": "a calculated one, made by putting other elements into a structure from the Materials Project or the Crystallography Open Database and relaxing it with the learned potential PET-OMat", "space_group": "C2/m", "cell": {"a": 8.497, "b": 5.572, "c": 7.457, "beta": 91.92}, "sites": [["Ag", "2a", 0, 0, 0], ["Fe", "2c", 0, 0, 0.5], ["Se", "4i", 0.3496, 0, 0.2845], ["O", "4i", 0.2308, 0, 0.4601], ["O", "4i", 0.2616, 0, 0.0847], ["O", "8j", 0.0319, 0.2547, 0.6978]]}}, "values": {"formation_energy_eV_per_atom": -0.91, "energy_above_hull_meV_per_atom": 0, "band_gap_eV": 1.33, "gap_is_direct": true, "least_direct_gap_eV": 1.33, "density_g_per_cm3": 4.53, "volume_Å3_per_atom": 13.72, "magnetic_order": "antiferromagnetic", "kind_of_order_is_decided_in_this_method": true, "net_moment_μB_per_formula_unit": 0.0, "dimensions_of_bonding": 3, "is_polar": false, "nearest_neighbours_Å": {"Se–O": 1.61, "Fe–O": 1.97, "Ag–O": 2.4}, "neighbours": {"Ag": "6 O (2 at 2.40 and 4 at 2.58 Å)", "Fe": "6 O (2 at 1.97 and 4 at 2.04 Å) [FeO₆ octahedron, angles 86 to 94°]", "Se": "4 O (1 at 1.61, 1 at 1.65 and 2 at 1.67 Å) [SeO₄ tetrahedron, angles 107 to 116°]", "O1": "1 Se at 1.65 Å and 1 Fe at 1.97 Å (Se–O–Fe 137°)", "O2": "1 Se at 1.61 Å and 1 Ag at 2.40 Å (Se–O–Ag 130°)", "O3": "1 Se at 1.67 Å, 1 Fe at 2.04 Å (Se–O–Fe 132°) and 1 Ag at 2.58 Å"}, "shortest_distances_of_other_pairs_Å": {"Ag–Fe": 3.63}, "lowest_mixture_of_other_formulas": [{"formula": "Fe2(SeO4)3", "space_group": "P2_1/c", "share_of_atoms": 0.708, "formation_energy_eV_per_atom": -1.024, "structure_is_from": "the Materials Project"}, {"formula": "Ag2SeO4", "space_group": "Fddd", "share_of_atoms": 0.292, "formation_energy_eV_per_atom": -0.624, "structure_is_from": "the Materials Project"}], "energy_above_that_mixture_meV_per_atom": -2}, "notes_on_the_results": {"notes": ["Occupations of the d shells' natural orbitals, out of 1 for each spin, with U = 2.5 eV on Fe: Fe, majority 1.00, 0.99 × 4 and minority 0.24, 0.23, 0.10, 0.09, 0.07."]}, "run_times": {"relaxation_and_ground_state": ["The learned potential PET-OMat, first guess at the structure, which DFT may not use (12 atoms): 10 s on 4 vCPUs (AMD EPYC).", "r²SCAN+U single point, 9 runs: from 8 s (12 atoms, 64 k-points, light settings) to 22 s (24 atoms, 30 k-points, spin-polarised, light settings) on 4 vCPUs (AMD EPYC), summing to 2.1 min.", "r²SCAN+U single point, 6 runs (spin-polarised): from 6 s (24 atoms, 36 k-points, light settings) to 20 s (24 atoms, 128 k-points) on 16 vCPUs (AMD EPYC), summing to 67 s.", "r²SCAN+U relaxation (12 atoms, 120 k-points, spin-polarised, 7 steps): 14 s on 16 vCPUs (AMD EPYC).", "r²SCAN+U single point with band energies, 2 runs (24 atoms, 128 k-points, spin-polarised): 31 s (bands at 78 k-points) and 42 s (bands at 130 k-points) on 16 vCPUs (AMD EPYC).", "Together these used 50 vCPU-minutes."]}}